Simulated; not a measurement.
{"formula": "Pb5S2Br6", "space_group": "C2/m", "property": "electric field gradients and quadrupole couplings", "method": {"name": "r²SCAN+rVV10", "program": "dft", "known_error": "In our tests on 74 crystals, 83 quadrupole couplings of various elements lay typically 10% from the measured ones, and within 25% four times in five, though small ones can be far off."}, "notes": ["The gradients are for atoms at rest. Vzz is the tensor's principal value of largest size. A coupling is the size of eQVzz/h, for the isotope's tabulated quadrupole moment Q (Stone, IAEA, INDC(NDS)-0833, 2021). A site's number counts its element's sites in the structure's order.", "Spin–orbit coupling is left out, which can move the gradients at and beside Pb. In our tests it moved some heavy elements' by next to nothing, and Bi's in Bi₂Se₃ by over half.", "We haven't compared a gradient at Pb1, Pb2 and Pb3 with measurement, so the known error doesn't cover it.", "The remaining notes are on the crystal's structure and ground state.", "Without spin–orbit coupling, the gap in r²SCAN+rVV10 of a halide of Tl or Pb is typically about 10% too narrow.", "With spin–orbit coupling a gap in r²SCAN+rVV10 is usually too narrow, so it needn't be nearer the real one than the gap without."], "caution": "Some of these results are doubtful; see the notes after them.", "values": {"sites": {"Pb1": {"Vzz_1e21_V_per_m2": 1.83, "asymmetry": 0.28}, "Pb2": {"Vzz_1e21_V_per_m2": -23.8, "asymmetry": 0.89}, "Pb3": {"Vzz_1e21_V_per_m2": -31.0, "asymmetry": 0.1}, "S": {"Vzz_1e21_V_per_m2": -2.51, "asymmetry": 0.71, "isotope": "33S", "quadrupole_coupling_size_MHz": 4.21, "highest_NQR_line_MHz": 2.28}, "Br1": {"Vzz_1e21_V_per_m2": 9.44, "asymmetry": 0.75, "Vzz_axis": "at 32° to its shortest bond (to Pb)", "isotope": "79Br", "quadrupole_coupling_size_MHz": 70.4, "highest_NQR_line_MHz": 38.4}, "Br2": {"Vzz_1e21_V_per_m2": -14.2, "asymmetry": 0.1, "Vzz_axis": "at 83° to its shortest bond (to Pb)", "isotope": "79Br", "quadrupole_coupling_size_MHz": 106, "highest_NQR_line_MHz": 52.9}, "Br3": {"Vzz_1e21_V_per_m2": -13.6, "asymmetry": 0.23, "Vzz_axis": "at 85° to its shortest bond (to Pb)", "isotope": "79Br", "quadrupole_coupling_size_MHz": 101, "highest_NQR_line_MHz": 51.0}}}, "structure": {"cell": {"a": 13.662, "b": 4.271, "c": 14.028, "beta": 99.52}, "sites": [["Pb", "2a", 0, 0, 0], ["Pb", "4i", 0.1193, 0, 0.4555], ["Pb", "4i", 0.2099, 0, 0.7722], ["S", "4i", 0.2792, 0, 0.6017], ["Br", "4i", 0.1268, 0, 0.1966], ["Br", "4i", 0.3659, 0, 0.06], ["Br", "4i", 0.4242, 0, 0.3467]], "relaxed_in": "r²SCAN+rVV10", "starting_structure": "a calculated one, made by putting other elements into a structure from the Materials Project or the Crystallography Open Database and relaxing it with the learned potential PET-OMat"}, "ground_state": {"method": "r²SCAN+rVV10", "program": "dft", "energy_above_hull_meV_per_atom": 14, "magnetic_order": "none"}, "notes_on_the_results": {"notes": ["By Löwdin's projections, Br1's p orbital along the axis of Vzz holds 1.73 electrons, and the two across it 1.83 each on average; Br2's p orbital along the axis of Vzz holds 1.92 electrons, and the two across it 1.76 each on average; Br3's p orbital along the axis of Vzz holds 1.90 electrons, and the two across it 1.77 each on average. These counts move charge from anions to cations, so they compare only between sites with like neighbours, and to about 0.03 electron. In our tests an imbalance of under 0.2 electron followed the gradient poorly.", "Where the asymmetry is near 1, Vzz's sign and axis say little.", "The remaining notes are on the crystal's structure and ground state.", "The crystal's relaxation moved far from the starting structure."]}, "run_times": {"this_property": ["r²SCAN+rVV10 single point with electric field gradients (13 atoms, 108 k-points): 6 s on 16 vCPUs (AMD EPYC).", "r²SCAN+rVV10 single point (13 atoms, 108 k-points): 22 s on 16 vCPUs (Intel Xeon).", "Together these used 7.5 vCPU-minutes."]}}